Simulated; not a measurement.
{"formula": "CaMg2Bi2", "space_group": "P-3m1", "property": "the gap's shift by zero-point motion and by warming, and its slope", "method": {"name": "the gap with temperature, starting from the crystal as relaxed in r²SCAN+rVV10", "program": "VASP 6.6.1; our DFT code; the learned potential PET-OMAD; the learned potential PET-MAD", "settings": {"functional": "r2SCAN"}, "run_in": "r²SCAN", "in_general": "Second-order perturbation theory (Allen, Heine and Cardona, non-adiabatic) shifts the ground state's band edges by PBEsol's or r²SCAN's harmonic phonons, corrected for long polar waves. Thermal expansion comes from a learned potential, which relaxes the crystal itself, and its effect from the ground state's method. Anharmonicity, spin–orbit coupling and excitons are omitted. PBE's zero-point shifts mostly lie within 25% of measured ones (Miglio and others, 2020), and slopes are usually too gentle. A run that names no functional takes r²SCAN where the tool allows that for the crystal, and otherwise PBEsol. In our tests on 15 crystals, r²SCAN's zero-point shifts were 40% over measured ones at the median. PBEsol's shifts are ABINIT's or Quantum ESPRESSO 7.5's, with our own pseudopotentials. r²SCAN's are VASP's, from displaced supercells. Our scripts join the sums and work out α, the expansion, supercells' force constants and, outside ABINIT, the longest waves."}, "values": {"zero-point_shift_of_the_gap_with_r²SCAN's_phonons_in_meV": null, "shift_of_the_gap_at_300_K_from_the_static_crystal's_with_r²SCAN's_phonons_in_meV": null, "change_of_the_gap_with_temperature_near_300_K_with_r²SCAN's_phonons_in_meV/K": null, "change_of_the_gap_with_temperature_near_300_K_at_a_fixed_lattice_with_r²SCAN's_phonons_in_meV/K": -0.165, "zero-point_shift_of_the_gap_at_a_fixed_lattice_with_r²SCAN's_phonons_in_meV": -34, "shift_of_the_gap_at_300_K_at_a_fixed_lattice_with_r²SCAN's_phonons_in_meV": -70, "band_gap_at_300_K_with_r²SCAN's_phonons_in_eV": null, "Fröhlich_coupling_α_of_the_more_strongly_coupled_carrier_with_r²SCAN's_phonons": 0.5}, "structure": {"cell": {"a": 4.735, "c": 7.652}, "sites": [["Ca", "1a", 0, 0, 0], ["Mg", "2d", "1/3", "2/3", 0.3715], ["Bi", "2d", "1/3", "2/3", 0.7591]], "relaxed_in": "r²SCAN+rVV10", "starting_structure": "a measured one from the Crystallography Open Database"}, "notes_on_the_results": {"notes": ["The gap with temperature, by the non-adiabatic theory of Allen, Heine and Cardona in VASP, with r²SCAN's electrons and harmonic phonons in the ground state's own cell. Between the ground state's band edges this calculation has a gap of 1.07 eV.", "At a fixed lattice, zero-point motion moves the valence edge (at Γ) by +10 meV and the conduction edge (at M) by −24, and so the gap by −34. At 300 K these are +14, −57 and −70 meV.", "For comparison, the long-range field of polar phonons alone would bind a hole by 10 meV (α = 0.4, with ⟨√m⟩² = 0.27 electron masses), and an electron by 12 meV (α = 0.5, with ⟨√m⟩² = 0.41 electron masses). That is Fröhlich's αħω, with ε∞ = 10.8, ε₀ = 16.7 and a mean polar phonon of 25 meV. The Born charges and ε∞ are by perturbation theory in our DFT code, with r²SCAN.", "The phonons' mean energy is 17 meV. The atoms' root mean square displacements along one axis at 0 and 300 K are, in pm: Mg 6.2 and 11.8; Ca 5.8 and 12.0; Bi 3.6 and 10.3.", "The thermal expansion is by the quasi-harmonic approximation to first order, in the learned potential PET-OMAD, on a structure that the potential relaxed and DFT didn't. Put on the ground state's own cell, it changes the volume by +0.54% at 0 K and +1.57% at 300 K, by which temperature it has changed a by +0.38% and c by +0.80%. In r²SCAN+rVV10 that moves the gap by +3 and +36 meV, with a slope of +0.120 meV/K near 300 K. A second learned potential, PET-MAD, gives its own expansion, likewise of a structure that it relaxed, by which the gap in r²SCAN+rVV10 moves by −4 and −4 meV, with a slope of −0.006 meV/K. The two potentials differ too much for either to be trusted.", "At a fixed lattice, the gap changes by −0.165 meV/K near 300 K. With the expansion's +3 and +36 meV, its shifts at 0 and 300 K would be −31 and −34 meV, with a slope of −0.045 meV/K, but those totals count as no value.", "The phonons were calculated in one supercell, of 90 atoms and with one wave vector for its electrons, and interpolated to a mesh of 20×20×12, with a correction for longer polar waves. Halving that mesh moves the shifts at 0 and 300 K by 9 and 5 meV, and the slope by 0.02 meV/K. Spin–orbit coupling is left out, which with Bi can change an edge and its shift."]}, "run_times": {"this_calculation": ["Our DFT code, r²SCAN single point (5 atoms, 196 k-points): 7 s on 4 vCPUs (Intel Xeon).", "Our DFT code, r²SCAN DFPT permittivity and Born charges with their ground state (5 atoms, 196 k-points, 196-point k-mesh for the density and further k-points of its own for the field's response): 2.6 min on 16 vCPUs (Intel Xeon).", "The learned potential PET-OMAD, relaxation, and quasi-harmonic phonons in supercells (5-atom unit cell): 42 s on 4 vCPUs (AMD EPYC).", "Our DFT code, r²SCAN+rVV10 single point, 7 runs (5 atoms, 288 k-points): 6 to 8 s each on 4 vCPUs (Intel Xeon), summing to 52 s.", "Our DFT code, r²SCAN+rVV10 single point with band energies, 9 runs (5 atoms, 75 k-points): from 4 s (bands at 3 k-points) to 13 s (bands at 24 k-points) on 4 vCPUs (Intel Xeon), summing to 65 s.", "The learned potential PET-MAD, relaxation, and quasi-harmonic phonons in supercells (5-atom unit cell): 44 s on 4 vCPUs (AMD EPYC)."]}}